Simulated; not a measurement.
{"formula": "Ca2Sb2O7", "space_group": "Imma", "property": "point defect", "of": {"defect": "Sb on Ca's site", "site": ["Ca", "4a", 0, 0, 0]}, "method": {"name": "HSE06 supercell at one k-point, with the atoms held where r²SCAN left them after a search in PBEsol, and corrected for its size", "program": "VASP 6.6.1, with our DFT code for the band gap and the permittivities, and pydefect 0.10.1 for the correction", "known_error": "This sort of defect wasn't checked systematically, but donors' levels deeper than 0.1 eV were 0.3 eV from measured ones on average, and anion vacancies' 0.5 eV."}, "notes": ["VASP then ran HSE06 on three of the defect's structures and on the perfect cell, with the atoms held. Those are the states that were stable in r²SCAN or might become so, and the hybrid hasn't tested any other charge. The valence-band top is the perfect cell's highest level, moved by r²SCAN's step from its k-point to the true top, and the gap of 3.8 eV is HSE06's by our DFT code. These values leave out spin–orbit coupling, which hardly changes the ground state's gap.", "Only the nearest neighbours are listed, so longer bonds may be left out.", "The remaining notes are on the crystal's structure and ground state.", "The gap in r²SCAN is typically 20 to 30% too narrow, by our tests."], "caution": "Some of these results are doubtful; see the notes after them.", "values": {"host_band_gap_eV": 3.78, "stable_charges": null, "transition_levels": [{"charges": "+3/+1", "above_valence_band_eV": 1.6, "below_conduction_band_eV": 2.18}, {"charges": "+1/0", "above_valence_band_eV": null, "below_conduction_band_eV": null}]}, "structure": {"cell": {"a": 7.314, "b": 10.228, "c": 7.479}, "sites": [["Ca", "4a", 0, 0, 0], ["Ca", "4c", 0.25, 0.25, 0.25], ["Sb", "4b", 0, 0, 0.5], ["Sb", "4d", 0.25, 0.25, 0.75], ["O", "4e", 0, 0.25, 0.8472], ["O", "8h", 0, 0.0938, 0.2713], ["O", "16j", 0.2086, 0.1182, 0.5634]], "relaxed_in": "r²SCAN", "starting_structure": "a calculated one from the Materials Project"}, "ground_state": {"method": "r²SCAN", "program": "our DFT code", "energy_above_hull_meV_per_atom": 0, "magnetic_order": "none"}, "notes_on_the_results": {"notes": ["Charges from +3 to +1 were calculated, in a supercell of 88 atoms whose images lie 10.5 Å apart. There, at one mean-value k-point, away from Γ, VASP relaxed 13 defect structures with PBEsol, and then, with r²SCAN, the best at each charge that the defect held. A relaxation stops, often at its first step in the second functional, once it is predicted to gain under 4 meV more in the first or 8 meV in the second, and that gain is counted. One that runs out of steps may have up to 50 meV left. The size correction (after Kumagai and Oba) uses a static permittivity of 12 to 21 by axis. Of two sites it is on the one that is lowest at a charge of +3, by 0.41 eV in PBEsol. Its other charges were started only there, and on another site its levels may differ.", "The study in r²SCAN has these doubts. No charge more negative than +1 was calculated. The defect may rearrange again to take more carriers, so which of those are stable isn't known. The hybrid ran only on its structures, so a level beside a charge of 0 isn't settled here either.", "As the Fermi level rises through the gap, the defect's charge seems to go from +3 to +1, then 0. (+3/+1) lies 1.60 eV above the valence-band top and 2.18 eV below the conduction-band bottom. It takes more than one electron at once, but there the charge +2 lies 0.09 eV higher, so near that a negative U isn't shown. (+1/0) is shallow: no supercell had that charge, and a hydrogen-like model with a calculated band mass of 0.35 free-electron masses binds it by roughly 0.018 eV. No negative state was found to be stable in the gap.", "Counting from the valence-band top, the study from r²SCAN's energies, in the same gap, has (+3/+1) at 1.69 eV; (+1/0) shallow, about 0.018 eV from the conduction-band bottom by a hydrogen-like model. Not all of that study's levels are settled.", "At a charge of +3, it has 7 O at 1.93 to 2.38 Å, where Ca had 6 O at 2.24 to 2.50 Å, and lies 0.3 Å off the site. At a charge of +1, it has 7 O at 2.14 to 2.59 Å, where Ca had 6 O at 2.24 to 2.50 Å.", "No run was made at a charge of 0, so a deeper state there isn't ruled out. No run was made at a negative charge, since the search stops where PBEsol shows no level of the defect's own for more electrons, so such a state isn't ruled out. No search was made for a distortion that traps its electron on the host's atoms, and one so light is taken to stay free.", "HSE06 often makes so wide a gap too narrow, by a few tenths of an eV or, in the widest, by over 2 eV, so levels may lie further from one edge or both than is given, and one just inside the true gap may be missed.", "The remaining notes are on the crystal's structure and ground state.", "Only estimates put some other structures of this formula higher, so one may still be lower. They rest partly on a stored DFT result in our DFT code's r²SCAN+rVV10, shifted by a fit to the scale of our DFT code's r²SCAN, and partly on structures that a learned potential relaxed, and DFT didn't."]}, "run_times": {"this_property": ["Our DFT code, r²SCAN single point (22 atoms, 45 k-points): 6 s on 4 vCPUs (Intel Xeon 6975P-C).", "Our DFT code, HSE06 single point with band energies (22 atoms, 45 k-points, bands at 2 k-points): 1.9 min on 16 vCPUs (AMD EPYC).", "Our DFT code, r²SCAN single point with band energies (22 atoms, 4×4×4 k-mesh, bands at 4 k-points): 14 s on 4 vCPUs (Intel Xeon 6975P-C).", "Our DFT code, r²SCAN DFPT Γ-point phonons, permittivity and Born charges with their ground state (22 atoms, 45 k-points, further k-points of its own for the field's response): 55 s on 16 vCPUs (AMD EPYC).", "pydefect, finite-size charge corrections, 19 runs: 2 to 3 s each on 4 vCPUs, summing to 45 s.", "Its runs, timed or not, include those on the perfect crystal, and the semilocal search for the defect's structures."]}}